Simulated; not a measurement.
{"formula": "RhAl", "space_group": "Pm-3m", "property": "relaxed structure and ground state", "method": {"name": "r²SCANh", "program": "dft", "in_general": "The crystal is relaxed with density functional theory in a plane-wave PAW code, using r²SCANh, a hybrid of r²SCAN with a tenth of exact exchange, with spin. DFT starts from a learned potential's guess (PET-MAD or PET-OMat) where that lies near the starting structure, and from the starting structure too where the guess goes far. A few collinear magnetic orders are tried wherever a moment survives, and the relaxation keeps the starting symmetry unless such an order lowers it. All this is at 0 K, for perfectly ordered crystals, without zero-point energy, spin–orbit coupling, a Hubbard U or long-range dispersion forces. Here r²SCAN relaxes each crystal first and searches its magnetic orders. r²SCANh then relaxes it again on a coarser k-mesh, and its energy is corrected to the usual mesh by the change that r²SCAN shows between the two. That leaves an error of about 2 meV per atom in an insulator, and up to 20 in a metal. Where both functionals give a crystal no moments and a gap of over 0.15 eV, and r²SCAN shows that the coarser mesh displaces its structure, that is corrected in the same way."}, "notes": ["r²SCANh began from r²SCAN's result, and ran on a coarser k-mesh. Its energy is corrected to the usual mesh by the change that r²SCAN shows between the two, which in a metal leaves it uncertain by 5 to 20 meV per atom."], "structure": {"cell": {"a": 2.968}, "sites": [["Rh", "1a", 0, 0, 0], ["Al", "1b", 0.5, 0.5, 0.5]], "relaxed_in": "r²SCANh", "starting_structure": "a calculated one from the Materials Project", "before_relaxation": {"space_group": "Pm-3m", "cell": {"a": 2.977}, "sites": [["Rh", "1a", 0, 0, 0], ["Al", "1b", 0.5, 0.5, 0.5]]}}, "values": {"volume_Å3_per_atom": 13.07, "density_g_per_cm3": 8.25, "formation_energy_eV_per_atom": -1.303, "band_gap_eV": 0.0, "magnetic_order": "none"}, "notes_on_the_results": {"notes": ["Relaxed RhAl: space group Pm-3m, 2 atoms in the primitive cell, 13.07 Å³ per atom, 8.25 g/cm³", "Neighbours: Rh has 8 Al at 2.57 Å and 6 Rh at 2.97 Å. Al has 8 Rh at 2.57 Å and 6 Al at 2.97 Å.", "Formation energy: −1.303 eV per atom, from fcc Rh (space group Fm-3m) and fcc Al (space group Fm-3m).", "Magnetism: no moments. No lower state with moments came from a search in r²SCAN, or from a start with high spins in r²SCANh.", "r²SCAN had relaxed the crystal to 13.20 Å³ per atom.", "Band gap (r²SCANh): none, so it is a metal."]}, "run_times": {"this_calculation": ["r²SCAN single point, 6 runs (2 atoms): from 2 s (2,048 k-points, light settings) to 9 s (8,788 k-points) on 4 vCPUs, summing to 34 s.", "r²SCAN relaxation, 2 runs (2 atoms): 4 s (8,788 k-points, 4 steps) and 5 s (3,456 k-points, 5 steps) on 4 vCPUs.", "r²SCANh single point, 3 runs (2 atoms, 13×13×13 k-mesh): from 31 s to 42 s (spin-polarised) on 16 vCPUs (AMD EPYC), summing to 1.9 min.", "r²SCANh relaxation (2 atoms, 13×13×13 k-mesh, 4 steps): 82 s on 16 vCPUs (AMD EPYC).", "Together these used 55 vCPU-minutes."]}}